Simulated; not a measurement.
{"formula": "LiTaN2", "space_group": "C2/c", "property": "electric field gradients and quadrupole couplings", "method": {"name": "r²SCAN", "program": "dft", "known_error": "In our tests on 74 crystals, 83 quadrupole couplings of various elements lay typically 10% from the measured ones, and within 25% four times in five, though small ones can be far off."}, "notes": ["The gradients are for atoms at rest. Vzz is the tensor's principal value of largest size. A coupling is the size of eQVzz/h, for the isotope's tabulated quadrupole moment Q (Stone, IAEA, INDC(NDS)-0833, 2021). A site's number counts its element's sites in the structure's order.", "Spin–orbit coupling is left out, which can move the gradients at and beside Ta. In our tests it moved some heavy elements' by next to nothing, and Bi's in Bi₂Se₃ by over half.", "The remaining notes are on the crystal's structure and ground state.", "The gap in r²SCAN is typically 20 to 30% too narrow, by our tests."], "caution": "The crystal's structure or ground state is in some doubt; see the notes after the results.", "structure": {"cell": {"a": 5.984, "b": 11.949, "c": 5.386, "beta": 121.9}, "sites": [["Li", "4e", 0, 0.0539, 0.25], ["Li", "4e", 0, 0.822, 0.25], ["Ta", "4e", 0, 0.3052, 0.25], ["Ta", "4e", 0, 0.5663, 0.25], ["N", "8f", 0.2121, 0.4367, 0.2059], ["N", "8f", 0.2307, 0.3115, 0.7108]], "relaxed_in": "r²SCAN", "starting_structure": "a calculated one from the Alexandria database"}, "values": {"sites": {"Li1": {"Vzz_1e21_V_per_m2": 0.147, "asymmetry": 0.1, "isotope": "7Li", "quadrupole_coupling_size_MHz": 0.142, "highest_NQR_line_MHz": 0.071}, "Li2": {"Vzz_1e21_V_per_m2": 0.169, "asymmetry": 0.05, "isotope": "7Li", "quadrupole_coupling_size_MHz": 0.164, "highest_NQR_line_MHz": 0.082}, "Ta1": {"Vzz_1e21_V_per_m2": 6.1, "asymmetry": 0.79, "isotope": "181Ta", "quadrupole_coupling_size_MHz": 468, "highest_NQR_line_MHz": 93.6}, "Ta2": {"Vzz_1e21_V_per_m2": -7.34, "asymmetry": 0.66, "isotope": "181Ta", "quadrupole_coupling_size_MHz": 563, "highest_NQR_line_MHz": 115}, "N1": {"Vzz_1e21_V_per_m2": 1.2, "asymmetry": 0.72, "Vzz_axis": "at 65° to its shortest bond (to Ta)", "isotope": "14N", "quadrupole_coupling_size_MHz": 0.592, "highest_NQR_line_MHz": 0.552}, "N2": {"Vzz_1e21_V_per_m2": -1.35, "asymmetry": 0.42, "Vzz_axis": "at 17° to its shortest bond (to Ta)", "isotope": "14N", "quadrupole_coupling_size_MHz": 0.669, "highest_NQR_line_MHz": 0.573}}}, "ground_state": {"method": "r²SCAN", "program": "dft", "energy_above_hull_meV_per_atom": 9, "magnetic_order": "none"}, "notes_on_the_results": {"notes": ["By Löwdin's projections, N1's p orbital along the axis of Vzz holds 1.43 electrons, and the two across it 1.47 each on average; N2's p orbital along the axis of Vzz holds 1.46 electrons, and the two across it 1.45 each on average. These counts move charge from anions to cations, so they compare only between sites with like neighbours, and to about 0.03 electron. In our tests an imbalance of under 0.2 electron followed the gradient poorly.", "The remaining notes are on the crystal's structure and ground state.", "The crystal lies 9 meV per atom above another structure of this formula, one from the Materials Project in space group I4_1/amd."]}, "run_times": {"this_property": ["r²SCAN single point with electric field gradients (16 atoms, 245 k-points): 7 s on 16 vCPUs (Intel Xeon).", "r²SCAN single point (16 atoms, 245 k-points): 8 s on 16 vCPUs (Intel Xeon).", "Together these used 4.0 vCPU-minutes."]}}